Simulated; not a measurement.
{"material": "amorphous In₆₅Ga₂₃Ge₁₂ oxide", "family": "amorphous oxide semiconductors", "design": {"base": "In", "second": "Ge", "second_percent": 12, "third": "Ga", "third_percent": 23, "fourth": null, "fourth_percent": 0}, "nominal_atomic_percent": {"Ga": 8.98, "Ge": 4.69, "In": 25.39, "O": 60.94}, "method": "The learned potential PET-MAD-S 1.6 cooled 6 melts of about 99 atoms (starting temperature 3300 to 3800 K) at 72 to 84 K/ps, with its pressure corrected to DFT's, to 45% of their starting temperature, and then to 300 K in a few ps. r²SCAN+rVV10 then relaxed each glass's atoms and volume at 0 K. Springs kept the hot anions from pairing. So fast a quench leaves more disorder than a real glass has, and the composition may really crystallise or unmix. VASP then calculated the cells in r²SCAN+rVV10 at one k-point, without spin. A cell counts as relaxed if no force is over 0.15 eV/Å. A learned potential proposes how the ions follow a strain or a field, and directions in which it slides are pinned. That can leave one cell's modulus a fifth too high. The moduli are Voigt's averages, an upper bound. Neighbours are counted within 1.32 times the cation's usual distance to its three nearest anions, and their means are over the cations. The mean bond length averages each kind of bond's median. The formation energy is from the elements' crystals and molecules, whose runs had their own cutoff and k-meshes, with no correction. The electrons' responses are plain r²SCAN's. ε∞ is from our DFT code, by perturbation theory on a 3×3×3 mesh, with the cells as VASP had relaxed them. The ions' part of κ is VASP's, with Born charges from a finite field at one k-point. The spectrum is VASP's, of independent electrons on a 3×3×3 mesh, with the empty bands raised by HSE06's shift. Tauc's line is fitted where α is 30,000 to 200,000 per cm, and no gap is given where it ends well below the cells' lowest transitions. The index is at 633 nm, from our DFT code's ε∞, with that spectrum's dispersion.", "check_against_measurements": {"summary": "Against measurements on dense films and bulk glasses of oxides and oxynitrides, this method's mean error, and its root-mean-square error in a change, were: density 1% low and 5% (45 cases); Young's modulus 18% low and 21% (29 cases); index 1% high and 3% (34 cases); dielectric constant κ 3% low and 37% (76 cases); Tauc gap 13% low and 23% (31 cases, and 1 with no value). Over amorphous materials of all sorts, they were 1% high and 2% for 50 bond lengths, and 1% high and 13% for 53 coordination numbers. No formation energy or thermal conductivity was compared. Those cases had ε∞ from VASP's finite field at one k-point, so the index and κ with our DFT code's ε∞ haven't been compared with measurements.", "properties": {"density": {"bar": "met", "least_change_taken_as_resolved": "12%"}, "Young's modulus": {"bar": "missed, with an error in a change of 21% (23% among films), against a bar of 11% and 64% for predicting no change", "least_change_taken_as_resolved": "26%"}, "refractive index": {"bar": "missed, with an error in a change of 4.1% among films, against a bar of 3.5% and 19% for predicting no change", "least_change_taken_as_resolved": "7%"}, "dielectric constant κ": {"bar": "missed, with an error in a change of 37% (45% among films), against a bar of 15% and 90% for predicting no change", "least_change_taken_as_resolved": "57%"}, "mean bond length": {"bar": "missed, with an error in a change of 2.7% among films, against a bar of 2% and 22% for predicting no change", "least_change_taken_as_resolved": "4%"}, "mean coordination number": {"bar": "missed, with an error in a change of 13% (15% among films), against a bar of 10% and 69% for predicting no change", "least_change_taken_as_resolved": "17%"}}}, "density_g_per_cm3": {"mean": 6.262, "standard_error": 0.028, "cells": 6}, "youngs_modulus_gpa": {"mean": 100.029, "standard_error": 4.48, "cells": 6}, "refractive_index": {"mean": 2.082, "standard_error": 0.003, "cells": 4}, "static_dielectric_constant": {"mean": 14.501, "standard_error": 0.496, "cells": 4}, "mean_coordination": {"mean": 5.259, "standard_error": 0.047, "cells": 6}, "mean_bond_length_angstrom": {"mean": 2.068, "standard_error": 0.005, "cells": 6}, "formation_energy_ev_per_atom": {"mean": -1.831, "standard_error": 0.004, "cells": 6}, "reuss_lower_bound_on_youngs_modulus_gpa": 87.203, "neighbours": {"Ga": {"O": {"number": 4.604, "median_distance_angstrom": 1.901}}, "Ge": {"O": {"number": 4.321, "median_distance_angstrom": 1.783}}, "In": {"O": {"number": 5.662, "median_distance_angstrom": 2.157}}, "O": {"Ga": {"number": 0.674, "median_distance_angstrom": 1.901}, "Ge": {"number": 0.334, "median_distance_angstrom": 1.783}, "In": {"number": 2.362, "median_distance_angstrom": 2.157}}}, "notes_on_the_results": {"remarks": ["HSE06's highest filled and lowest empty levels at Γ, which may be a defect's, lie 2.38, 2.55, 2.35, 2.13 eV apart in the cells. It puts the six levels on each side of the gap 1.12 eV further apart, on average, than r²SCAN does.", "No Tauc gap is given, since the fitted line ends below the cells' lowest transitions.", "The cells' own indices are 2.092, 2.079, 2.078, 2.080, and those cells' mean density is 6.272 g/cm³."]}, "run_times": ["r²SCAN response to a field in our DFT code, 4 runs (97 to 100 atoms): 27 to 30 s each on one H100."]}